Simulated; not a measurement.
{"formula": "MnSb4S7", "space_group": "C2/m", "property": "Mössbauer parameters", "of": {"nucleus": "121Sb"}, "method": {"name": "r²SCAN+rVV10", "program": "dft", "known_error": "In our tests its isomer shifts missed 16 measured ones by 0.5 mm/s on average, and its quadrupole couplings missed 83 measured ones of various elements, three of them Sb's, by 10% in the median."}, "notes": ["The parameters are for atoms at rest. Velocities are for the γ ray of 37.13 keV. The coupling is eQVzz, for the ground level's tabulated quadrupole moment Q of −543 mb (Stone, IAEA, INDC(NDS)-0833, 2021). A site's number counts its element's sites in the structure's order.", "The hyperfine field rests on the calculated magnetic order, leaves out its orbital and dipolar parts, and isn't given as a value. At Sb in Pd₂MnSb it was 15% too large (Phys. Rev. C 13, OSTI 7362589).", "The isomer shift is against InSb, from the density at the nucleus by a straight line that is fitted to the measured shifts of 16 sites. In our tests that line put InSb itself at +0.47 mm/s, and not at zero. How well it ranks similar crystals hasn't been tested.", "Spin–orbit coupling is left out, which can move the gradients at and beside Sb. In our tests it moved some heavy elements' by next to nothing, and Bi's in Bi₂Se₃ by over half.", "The gradients are those of the magnetic state, whose order, uneven filling of the orbitals or slight distortion can give a site a gradient or an asymmetry that the structure's symmetry forbids.", "The remaining notes are on the crystal's structure and ground state.", "A non-collinear magnetic order, of which none was calculated, may be lower.", "Without a U, the gap in r²SCAN+rVV10 of a compound with moments on an open d shell can be several times too narrow.", "With spin–orbit coupling a gap in r²SCAN+rVV10 is usually too narrow, so it needn't be nearer the real one than the gap without.", "r²SCAN+rVV10 can choose the wrong magnetic order, or give one to a crystal that really has none."], "structure": {"cell": {"a": 12.664, "b": 3.867, "c": 11.954, "beta": 104.56}, "sites": [["Mn", "2a", 0, 0, 0], ["Sb", "4i", 0.1232, 0, 0.4339], ["Sb", "4i", 0.3255, 0, 0.1546], ["S", "2d", 0, 0.5, 0.5], ["S", "4i", 0.0314, 0, 0.8047], ["S", "4i", 0.2545, 0, 0.6334], ["S", "4i", 0.3513, 0, 0.9545]], "relaxed_in": "r²SCAN+rVV10", "starting_structure": "a calculated one, made by putting other elements into a structure from the Materials Project or the Crystallography Open Database and relaxing it with the learned potential PET-OMat"}, "values": {"sites": {"Sb1": {"isomer_shift_mm_per_s": -7.63, "quadrupole_coupling_mm_per_s": 1.82, "Vzz_1e21_V_per_m2": -4.15, "asymmetry": 0.27, "Vzz_axis": "at 18° to its shortest bond (to S)", "contact_hyperfine_field_T": null}, "Sb2": {"isomer_shift_mm_per_s": -6.39, "quadrupole_coupling_mm_per_s": 8.74, "Vzz_1e21_V_per_m2": -19.9, "asymmetry": 0.14, "Vzz_axis": "at 24° to its shortest bond (to S)", "contact_hyperfine_field_T": null}}, "mean_isomer_shift_mm_per_s": -7.01}, "ground_state": {"method": "r²SCAN+rVV10", "program": "dft", "energy_above_hull_meV_per_atom": 21, "magnetic_order": "antiferromagnetic"}, "notes_on_the_results": {"notes": ["At Sb1 the calculation gives a contact hyperfine field of size 2.2 T.", "At Sb2 the calculation gives a contact hyperfine field of size 3.9 T.", "By Löwdin's projections, Sb1's valence shell holds 1.90 s and 2.31 p electrons, of which the p orbital along the axis of Vzz holds 0.78 electrons, and the two across it 0.76 each on average; Sb2's valence shell holds 1.88 s and 2.33 p electrons, of which the p orbital along the axis of Vzz holds 0.88 electrons, and the two across it 0.73 each on average. These counts move charge from anions to cations, so they compare only between sites with like neighbours, and to about 0.03 electron. In our tests an imbalance of under 0.2 electron followed the gradient poorly. In a few test crystals an s electron was worth about −19 mm/s of shift, and a p electron +1."]}, "run_times": {"this_property": ["r²SCAN+rVV10 single point with electric field gradients (24 atoms, 90 k-points, spin-polarised): 56 s on 16 vCPUs (AMD EPYC).", "r²SCAN+rVV10 single point (24 atoms, 90 k-points, spin-polarised): 73 s on 16 vCPUs (AMD EPYC).", "Together these used 34 vCPU-minutes."]}}